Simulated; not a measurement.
{"formula": "SrMg2Al2N4", "space_group": "Cm", "property": "orbital make-up of the electronic states", "method": {"name": "r²SCAN, with Löwdin's projections of the states", "program": "our DFT code", "known_error": "In our tests on 61 crystals, our DFT code and VASP agreed within 0.05 eV on a centre and 1 point on a share nine times in ten, but another choice of orbitals often changes a share by 10 to 60% of itself, and typically moves a centre by 0.1 eV, or by 0.3 for an early metal's d and 0.7 for a metal's p."}, "notes": ["Our DFT code projects the states on free atoms' orbitals, made orthogonal by Löwdin's method, and our own script averages over energy, so counts and shares are approximate.", "A shell's centre is the mean energy of the middle 80% of its filled states, over all its element's atoms, and its marks are the means around their 10% and 90% points. Its count includes its share of the bonds, so a formally empty shell has one too.", "What a shell has below the lowest energy that is counted, as in the 2s bands of N, O and F, is left out, so its count can be short.", "Energies are from the valence-band top, and states are counted down to −12 eV. A shell may have gaps between its marks, so its centre is a mean and needn't be a level. Weight in a distant band can pull a mark far out, and the centre too.", "The shares of the highest filled and the lowest empty state are means over any states that are degenerate with them. Those within 0.3 eV can differ, since a flatter band nearby can outweigh that state.", "The empty d shell of Sr is projected on for the shares, and not for the counts.", "The d shell of Sr is wide enough to take in part of the neighbours' states, so its weight in the filled states can be too high.", "The remaining notes are on the crystal's structure and ground state.", "The gap in r²SCAN is typically 20 to 30% too narrow, by our tests."], "caution": "Some of these results are doubtful; see the notes after them.", "values": {"filled_shells": {"Al 3p": {"electrons_per_atom": 0.9, "centre_eV": -3.2, "lower_mark_eV": -4.7, "upper_mark_eV": -1.6}, "N 2p": {"electrons_per_atom": 4.8, "centre_eV": -2.04, "lower_mark_eV": -4.5, "upper_mark_eV": -0.6}}, "shares_within_0.3_eV_of_the_valence_band_top_percent": {"N 2p": 93, "Sr 4d": 3, "Al 3p": 1, "the rest": 4}, "shares_within_0.3_eV_of_the_conduction_band_bottom_percent": {"Sr 4d": 40, "Al 3p": 15, "N 2p": 5, "the rest": 40}, "shares_of_the_highest_filled_state_percent": {"N 2p": 95, "Sr 4d": 2, "the rest": 3}, "shares_of_the_lowest_empty_state_percent": {"N 2p": 5, "Al 3p": 3, "the rest": 92}}, "structure": {"cell": {"a": 11.489, "b": 3.316, "c": 8.168, "beta": 134.59}, "sites": [["Sr", "2a", 0, 0, 0], ["Mg", "2a", 0.1788, 0, 0.5511], ["Mg", "2a", 0.6438, 0, 0.8252], ["Al", "2a", 0.3765, 0, 0.1855], ["Al", "2a", 0.8151, 0, 0.4577], ["N", "2a", 0.2653, 0, 0.871], ["N", "2a", 0.4005, 0, 0.6285], ["N", "2a", 0.5988, 0, 0.347], ["N", "2a", 0.7996, 0, 0.2108]], "relaxed_in": "r²SCAN", "starting_structure": "a calculated one, made by putting other elements into a structure from the Materials Project or the Crystallography Open Database and relaxing it with the learned potential PET-OMat"}, "ground_state": {"method": "r²SCAN", "program": "our DFT code", "energy_above_hull_meV_per_atom": 14, "magnetic_order": "none"}, "notes_on_the_results": {"notes": ["The rest of the states lies in shells that aren't named, such as most elements' outer s, or in no orbital, as between the atoms. At the conduction-band bottom it is so large that the named shells are a poor description. Most metals' empty p shells aren't projected on, so their neighbours' counts and shares take in part of that weight.", "The remaining notes are on the crystal's structure and ground state.", "The crystal lies 14 meV per atom above another structure of this formula, one from our own calculations in space group P4/m."]}, "run_times": {"this_property": ["Our DFT code, r²SCAN single point with density of states, 2 runs (9 atoms, 8×8×8 k-mesh, 18×18×18 k-mesh for the density of states): 48 to 50 s each on 16 vCPUs (AMD EPYC).", "Of these, the runs added for the analysis of the shells (methods run: r²SCAN) used 13 vCPU-minutes.", "Of these, the runs added for the analysis of the band edges (methods run: r²SCAN) used 13 vCPU-minutes.", "A calculation may also rest on runs that weren't added for it."]}}